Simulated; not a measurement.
{"formula": "Ba3B2N4", "space_group": "Immm", "property": "spin–orbit splittings at the band edges", "method": {"name": "r²SCAN with spin–orbit coupling", "program": "dft", "known_error": "In our tests on 11 semiconductors with no atom heavier than tellurium, r²SCAN's split-off energies were typically 5% under the measured ones (in Carrier and Wei, arXiv:cond-mat/0403409), while its gaps are usually too narrow, and its spin splittings have had only one test against measurement (Sakano et al., arXiv:1205.3005)."}, "notes": ["The bands, and so the gap, were made self-consistent with spin–orbit coupling, with no atom moved.", "The crystal has an inversion, which with time reversal keeps every level twofold, so no band's spins are split.", "Coordinates of k are in the reciprocal axes of the conventional cell.", "The remaining notes are on the crystal's structure and ground state.", "The gap in r²SCAN is typically 20 to 30% too narrow, by our tests."], "structure": {"cell": {"a": 4.065, "b": 7.261, "c": 11.56}, "sites": [["Ba", "2a", 0, 0, 0], ["Ba", "4j", 0.5, 0, 0.3015], ["B", "4h", 0, 0.2242, 0.5], ["N", "8l", 0, 0.2467, 0.3849]], "relaxed_in": "r²SCAN", "starting_structure": "a calculated one from the Alexandria database"}, "values": {"r²SCAN_gap_without_the_coupling_eV": 1.79, "r²SCAN_gap_with_the_coupling_eV": 1.79, "valence_top_at": "near k = (0.23, 0, 0.99)", "conduction_bottom_at": "near k = (0.43, 0, 1)", "valence_spin_splitting_meV": 0, "valence_spin_splitting_coefficient_α_eV_Å": 0, "conduction_spin_splitting_meV": 0, "conduction_spin_splitting_coefficient_α_eV_Å": 0}, "ground_state": {"method": "r²SCAN", "program": "dft", "energy_above_hull_meV_per_atom": 28, "magnetic_order": "none"}, "notes_on_the_results": {"notes": ["Without the coupling, neither edge is a threefold level that lies clear of the other bands, so no split-off energy is given.", "The remaining notes are on the crystal's structure and ground state.", "The crystal lies 28 meV per atom above another structure of this formula, a measured one (COD 1510704) in space group P2_12_12_1."]}, "run_times": {"this_property": ["r²SCAN+SOC single point with band energies (9 atoms, 48 k-points, with a search for the band edges over many further k-points): 8 s on 16 vCPUs (AMD EPYC)."]}}